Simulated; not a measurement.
{"formula": "AlF3", "space_group": "P4/nmm", "property": "Raman spectrum", "method": {"name": "harmonic modes at Γ, from force constants, Born charges and Raman tensors by perturbation theory in r²SCAN, with Placzek's formula for a powder's areas at 532 nm and 300 K, off resonance", "program": "The DFT code, with our own scripts for the modes, their symmetries and their areas", "known_error": "In our tests on 40 insulators, half of 110 measured Raman lines were met within 1.4%, and nine in ten within 7%; the line of largest area was the one that is measured strongest in 8 of 10 crystals (whose spectra we took from memory), and no efficiency was set against a measured one."}, "notes": ["Strongest means of largest area. Widths aren't calculated, and a narrow line may stand taller.", "Only a few kinds of bond are examined in naming a mode's motion, so it may also stretch others.", "The remaining notes are on the crystal's structure and ground state.", "A real form can lie above another if it is made at high pressure or temperature. DFT can also misrank two forms, as r²SCAN puts rutile above anatase, and hcp Co above bcc.", "The gap of a halide in r²SCAN is typically 25 to 35% too narrow, by our tests."], "caution": "Some of these results are doubtful; see the notes after them.", "structure": {"origin_choice": 2, "cell": {"a": 10.2, "c": 7.188}, "sites": [["Al", "2c", 0.25, 0.25, 0.0907], ["Al", "2c", 0.25, 0.25, 0.5876], ["Al", "4d", 0, 0, 0], ["Al", "8i", 0.25, 0.5864, 0.6715], ["F", "2c", 0.25, 0.25, 0.3378], ["F", "2c", 0.25, 0.25, 0.8412], ["F", "4f", 0.75, 0.25, 0.2448], ["F", "8h", 0.1267, 0.8733, 0.5], ["F", "8i", 0.25, 0.0764, 0.5887], ["F", "8j", 0.1212, 0.1212, 0.0909], ["F", "16k", 0.0516, 0.6225, 0.1629]], "relaxed_in": "r²SCAN", "starting_structure": "a measured one from the Crystallography Open Database"}, "values": {"lines_allowed_by_symmetry": 58, "strongest_line_cm-1": 430, "strongest_line_percent_of_area": 52, "strongest_line_efficiency_1e-9_per_cm_per_sr": 2.3, "total_efficiency_1e-9_per_cm_per_sr": 4.4, "lines": [{"frequency_cm-1": 38, "symmetry": "Eg", "area_percent_of_strongest": null, "kinetic_energy_and_motion": "F 93%"}, {"frequency_cm-1": 107, "symmetry": "Eg", "area_percent_of_strongest": 1, "kinetic_energy_and_motion": "F 91%"}, {"frequency_cm-1": 125, "symmetry": "B1g", "area_percent_of_strongest": "<1", "kinetic_energy_and_motion": "F 86%"}, {"frequency_cm-1": 129, "symmetry": "Eg", "area_percent_of_strongest": 3, "kinetic_energy_and_motion": "F 98%"}, {"frequency_cm-1": 137, "symmetry": "Eg", "area_percent_of_strongest": "<1", "kinetic_energy_and_motion": "F 80%, Al 20%"}, {"frequency_cm-1": 142, "symmetry": "A1g", "area_percent_of_strongest": "<1", "kinetic_energy_and_motion": "F 65%, Al 35%"}, {"frequency_cm-1": 159, "symmetry": "B2g", "area_percent_of_strongest": "<1", "kinetic_energy_and_motion": "F 99%"}, {"frequency_cm-1": 164, "symmetry": "B1g", "area_percent_of_strongest": "<1", "kinetic_energy_and_motion": "F 96%"}, {"frequency_cm-1": 200, "symmetry": "A1g", "area_percent_of_strongest": 22, "kinetic_energy_and_motion": "F 92%"}, {"frequency_cm-1": 206, "symmetry": "B2g", "area_percent_of_strongest": 4, "kinetic_energy_and_motion": "F 87%"}, {"frequency_cm-1": 207, "symmetry": "Eg", "area_percent_of_strongest": "<1", "kinetic_energy_and_motion": "F 82%, Al 18%"}, {"frequency_cm-1": 225, "symmetry": "Eg", "area_percent_of_strongest": "<1", "kinetic_energy_and_motion": "F 95%"}, {"frequency_cm-1": 226, "symmetry": "A1g", "area_percent_of_strongest": 8, "kinetic_energy_and_motion": "F 92%"}, {"frequency_cm-1": 228, "symmetry": "B1g", "area_percent_of_strongest": "<1", "kinetic_energy_and_motion": "F 95%"}, {"frequency_cm-1": 230, "symmetry": "Eg", "area_percent_of_strongest": "<1", "kinetic_energy_and_motion": "F 95%"}, {"frequency_cm-1": 234, "symmetry": "Eg", "area_percent_of_strongest": "<1", "kinetic_energy_and_motion": "F 99%"}, {"frequency_cm-1": 259, "symmetry": "B1g", "area_percent_of_strongest": "<1", "kinetic_energy_and_motion": "F 98%"}, {"frequency_cm-1": 263, "symmetry": "Eg", "area_percent_of_strongest": "<1", "kinetic_energy_and_motion": "F 84%, Al 16%"}, {"frequency_cm-1": 288, "symmetry": "Eg", "area_percent_of_strongest": "<1", "kinetic_energy_and_motion": "F 95%"}, {"frequency_cm-1": 290, "symmetry": "B2g", "area_percent_of_strongest": "<1", "kinetic_energy_and_motion": "F 100%"}, {"frequency_cm-1": 298, "symmetry": "A1g", "area_percent_of_strongest": 3, "kinetic_energy_and_motion": "F 75%, Al 25%"}, {"frequency_cm-1": 301, "symmetry": "B2g", "area_percent_of_strongest": "<1", "kinetic_energy_and_motion": "F 98%"}, {"frequency_cm-1": 314, "symmetry": "Eg", "area_percent_of_strongest": "<1", "kinetic_energy_and_motion": "F 93%"}, {"frequency_cm-1": 318, "symmetry": "Eg", "area_percent_of_strongest": "<1", "kinetic_energy_and_motion": "F 73%, Al 27%"}, {"frequency_cm-1": 329, "symmetry": "B1g", "area_percent_of_strongest": "<1", "kinetic_energy_and_motion": "F 79%, Al 21%"}, {"frequency_cm-1": 336, "symmetry": "A1g", "area_percent_of_strongest": 13, "kinetic_energy_and_motion": "F 82%, Al 18%"}, {"frequency_cm-1": 344, "symmetry": "A1g", "area_percent_of_strongest": 17, "kinetic_energy_and_motion": "F 94%"}, {"frequency_cm-1": 346, "symmetry": "B2g", "area_percent_of_strongest": "<1", "kinetic_energy_and_motion": "F 98%"}, {"frequency_cm-1": 351, "symmetry": "Eg", "area_percent_of_strongest": "<1", "kinetic_energy_and_motion": "F 74%, Al 26%"}, {"frequency_cm-1": 358, "symmetry": "B1g", "area_percent_of_strongest": 1, "kinetic_energy_and_motion": "F 65%, Al 35%"}, {"frequency_cm-1": 366, "symmetry": "Eg", "area_percent_of_strongest": 5, "kinetic_energy_and_motion": "F 88%"}, {"frequency_cm-1": 369, "symmetry": "B1g", "area_percent_of_strongest": 2, "kinetic_energy_and_motion": "F 97%"}, {"frequency_cm-1": 379, "symmetry": "Eg", "area_percent_of_strongest": "<1", "kinetic_energy_and_motion": "F 74%, Al 26%"}, {"frequency_cm-1": 405, "symmetry": "B2g", "area_percent_of_strongest": "<1", "kinetic_energy_and_motion": "F 99%; stretches Al–F"}, {"frequency_cm-1": 413, "symmetry": "Eg", "area_percent_of_strongest": "<1", "kinetic_energy_and_motion": "F 61%, Al 39%"}, {"frequency_cm-1": 430, "symmetry": "A1g", "area_percent_of_strongest": 100, "kinetic_energy_and_motion": "F 100%"}, {"frequency_cm-1": 463, "symmetry": "A1g", "area_percent_of_strongest": "<1", "kinetic_energy_and_motion": "F 98%; stretches Al–F"}, {"frequency_cm-1": 470, "symmetry": "Eg", "area_percent_of_strongest": "<1", "kinetic_energy_and_motion": "F 57%, Al 43%; stretches Al–F"}, {"frequency_cm-1": 487, "symmetry": "Eg", "area_percent_of_strongest": "<1", "kinetic_energy_and_motion": "F 69%, Al 31%; stretches Al–F"}, {"frequency_cm-1": 507, "symmetry": "B1g", "area_percent_of_strongest": "<1", "kinetic_energy_and_motion": "F 65%, Al 35%; stretches Al–F"}, {"frequency_cm-1": 508, "symmetry": "A1g", "area_percent_of_strongest": "<1", "kinetic_energy_and_motion": "Al 69%, F 31%"}, {"frequency_cm-1": 517, "symmetry": "B2g", "area_percent_of_strongest": "<1", "kinetic_energy_and_motion": "Al 54%, F 46%"}, {"frequency_cm-1": 530, "symmetry": "Eg", "area_percent_of_strongest": "<1", "kinetic_energy_and_motion": "F 69%, Al 31%; stretches Al–F"}, {"frequency_cm-1": 552, "symmetry": "A1g", "area_percent_of_strongest": "<1", "kinetic_energy_and_motion": "F 52%, Al 48%"}, {"frequency_cm-1": 576, "symmetry": "Eg", "area_percent_of_strongest": "<1", "kinetic_energy_and_motion": "F 58%, Al 42%; stretches Al–F"}, {"frequency_cm-1": 577, "symmetry": "A1g", "area_percent_of_strongest": 2, "kinetic_energy_and_motion": "Al 80%, F 20%; stretches Al–F"}, {"frequency_cm-1": 586, "symmetry": "B1g", "area_percent_of_strongest": "<1", "kinetic_energy_and_motion": "F 83%, Al 17%; stretches Al–F"}, {"frequency_cm-1": 588, "symmetry": "Eg", "area_percent_of_strongest": "<1", "kinetic_energy_and_motion": "F 57%, Al 43%; stretches Al–F"}, {"frequency_cm-1": 623, "symmetry": "B1g", "area_percent_of_strongest": "<1", "kinetic_energy_and_motion": "F 57%, Al 43%; stretches Al–F"}, {"frequency_cm-1": 630, "symmetry": "A1g", "area_percent_of_strongest": "<1", "kinetic_energy_and_motion": "F 86%; stretches Al–F"}, {"frequency_cm-1": 675, "symmetry": "A1g", "area_percent_of_strongest": "<1", "kinetic_energy_and_motion": "F 70%, Al 30%; stretches Al–F"}, {"frequency_cm-1": 708, "symmetry": "B2g", "area_percent_of_strongest": "<1", "kinetic_energy_and_motion": "F 74%, Al 26%; stretches Al–F"}, {"frequency_cm-1": 713, "symmetry": "B1g", "area_percent_of_strongest": "<1", "kinetic_energy_and_motion": "F 77%, Al 23%; stretches Al–F"}, {"frequency_cm-1": 719, "symmetry": "Eg", "area_percent_of_strongest": "<1", "kinetic_energy_and_motion": "F 81%, Al 19%; stretches Al–F"}, {"frequency_cm-1": 729, "symmetry": "A1g", "area_percent_of_strongest": "<1", "kinetic_energy_and_motion": "F 73%, Al 27%; stretches Al–F"}, {"frequency_cm-1": 729, "symmetry": "Eg", "area_percent_of_strongest": "<1", "kinetic_energy_and_motion": "F 73%, Al 27%; stretches Al–F"}, {"frequency_cm-1": 769, "symmetry": "Eg", "area_percent_of_strongest": 2, "kinetic_energy_and_motion": "F 63%, Al 37%; stretches Al–F"}, {"frequency_cm-1": 789, "symmetry": "A1g", "area_percent_of_strongest": "<1", "kinetic_energy_and_motion": "F 71%, Al 29%; stretches Al–F"}], "optical_modes_by_where_symmetry_allows_them": {"Raman": "15A1g + 11B1g + 8B2g + 24Eg", "infrared": "17A2u + 26Eu", "neither Raman nor infrared": "8A1u + 8A2g + 11B1u + 11B2u"}, "mean_electronic_permittivity": 1.85}, "ground_state": {"method": "r²SCAN", "program": "dft", "energy_above_hull_meV_per_atom": 23, "magnetic_order": "none"}, "notes_on_the_results": {"notes": ["Its lines under 50 cm⁻¹ aren't counted among the strongest, in the shares or in the efficiencies. They lie close to the laser's own line, and their areas go nearly as the inverse square of an unsure frequency. As calculated, and in percent of the strongest line above 50 cm⁻¹, the area is under 1 at 38 cm⁻¹.", "In the vibration at 430 cm⁻¹, with the largest move of an atom taken as 0.1 Å, the first-order changes of length include 0.00 to +0.04 Å for Al–F (1.76 to 1.87 Å long, and changing most at 1.81).", "For the three strongest lines above 50 cm⁻¹, the sites with at least 15% of the kinetic energy are: F4 (69%) and F3 (30%) in the A1g line at 430 cm⁻¹; F7 (39%), F6 (18%) and F5 (18%) in the A1g line at 200 cm⁻¹; F7 (58%) and F5 (31%) in the A1g line at 344 cm⁻¹. An element's sites are numbered in the structure's order.", "The lowest frequency is too near zero to tell whether the crystal would distort, since for such a vibration a real one under 20 cm⁻¹ can't be told from an imaginary one.", "In its harmonic spectrum, by frozen waves, a mode at Γ or on the zone's boundary is too soft, beside the calculation's noise, to be sure of its frequency or that it's real.", "The remaining notes are on the crystal's structure and ground state.", "The crystal lies 23 meV per atom above another structure of this formula, a measured one (COD 1000467) in space group R-3c."]}, "run_times": {"this_property": ["r²SCAN DFPT Γ-point phonons, permittivity and Born charges with their ground state (64 atoms, 16 k-points, further k-points of its own for the field's response): 3.8 min on 16 vCPUs (AMD EPYC).", "r²SCAN DFPT Raman tensors and χ⁽²⁾ with their ground state (64 atoms, 12 k-points, further k-points of its own for the field's response): 69 s on 16 vCPUs (AMD EPYC).", "Together these used 79 vCPU-minutes."]}}